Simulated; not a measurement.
{"formula": "NaNb10O18", "space_group": "P2_1/c", "property": "Bader charges", "method": {"name": "r²SCAN, with Bader's analysis of the density", "program": "our DFT code", "known_error": "In our tests on over 100 crystals, our DFT code's and VASP's mean charges of an element differed by 0.01 e in the median, and by about 0.3 e at most, in perchlorates, where our DFT code's match a calculation with all the electrons."}, "notes": ["Sites are numbered by element in the order of the structure's list, and are given only where an element's atoms differ by 0.05 e or more.", "A Bader charge is not an oxidation state: in a salt it's usually smaller, and in an alloy it also counts how the atoms share the space.", "Our own script averages the atoms' charges, and gives any maximum of the density on a bond between two like atoms of a non-metal or metalloid to those atoms.", "The remaining notes are on the crystal's structure and ground state.", "r²SCAN can choose the wrong magnetic order, or give one to a crystal that really has none."], "caution": "The crystal's structure or ground state is in some doubt; see the notes after the results.", "structure": {"cell": {"a": 7.851, "b": 9.34, "c": 10.313, "beta": 110.56}, "sites": [["Na", "2a", 0, 0, 0], ["Nb", "4e", 0.0038, 0.1157, 0.6688], ["Nb", "4e", 0.1795, 0.6299, 0.1223], ["Nb", "4e", 0.1967, 0.127, 0.4824], ["Nb", "4e", 0.3953, 0.1133, 0.2713], ["Nb", "4e", 0.3974, 0.6288, 0.4397], ["O", "4e", 0.0097, 0.2385, 0.8499], ["O", "4e", 0.1973, 0.7473, 0.4607], ["O", "4e", 0.2, 0.0066, 0.3027], ["O", "4e", 0.201, 0.5132, 0.304], ["O", "4e", 0.2034, 0.2475, 0.1473], ["O", "4e", 0.3934, 0.0089, 0.0986], ["O", "4e", 0.4007, 0.5039, 0.1081], ["O", "4e", 0.4123, 0.7337, 0.2746], ["O", "4e", 0.4173, 0.2442, 0.4313]], "relaxed_in": "r²SCAN", "starting_structure": "a calculated one from the Materials Project"}, "values": {"mean_charges_e": {"Na": 0.92, "Nb": 2.16, "O": -1.25}, "charges_of_unlike_sites_e": {"Nb1": 1.85, "Nb2": 1.74, "Nb3": 1.74, "Nb4": 2.81, "Nb5": 2.64, "O1": -1.27, "O2": -1.27, "O3": -1.24, "O4": -1.25, "O5": -1.27, "O6": -1.27, "O7": -1.22, "O8": -1.22, "O9": -1.23}, "mean_basin_volumes_Å3": {"Na": 9.8, "Nb": 10.9, "O": 13.1}}, "ground_state": {"method": "r²SCAN", "program": "our DFT code", "energy_above_hull_meV_per_atom": 9, "magnetic_order": "ferromagnetic", "kind_of_order_is_decided_in_this_method": false}, "notes_on_the_results": {"notes": ["The remaining notes are on the crystal's structure and ground state.", "The magnetic order is undecided, since the lowest states are too close to rank with confidence.", "In r²SCAN, a gap as narrow as this crystal's is often half the real one, or less."]}, "run_times": {"this_property": ["Our DFT code, r²SCAN single point with Bader charges (58 atoms, 48 k-points, spin-polarised): 2.0 min on 16 vCPUs (Intel Xeon)."]}}